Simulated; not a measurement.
{"series": "Guests put into the same voids of amorphous Ti₄₂C₁₇N₄₁, in which only the guest changes", "guest": "Pt", "host": "amorphous Ti₄₂C₁₇N₄₁", "what": "One extra Pt atom, put in turn into each cell's roomiest void and the roomiest that lies 4.5 Å or more from that, and the lowest way that was found out of the place in which it comes to rest. That can be the site of a host atom, which it has pushed away. These are single hops, often uphill or with neighbours moving too, and not a path across the film.", "method": "Plane-wave PAW DFT in our DFT code, in neutral cells at the host's own lattice, with a Gaussian smearing of 0.1 eV and no vibrational terms. r²SCAN relaxed the atoms to about 0.025 eV/Å, and ran climbing-image elastic bands to 0.06, at the one k-point (¼, ¼, ¼) and without the program's default test that a top has only one unstable direction. Its energies are single points with a search for lower electronic states, on a shifted 2×2×2 mesh, with a smooth cutoff centred on 570 eV, and are extrapolated to no smearing. PBEsol and RPBE have the same structures, scaled to the host's volume in that functional, with no relaxation or search of their own, so a very low barrier can come out negative. They start from r²SCAN's state, or for a foreign guest from V to Ni afresh, with a moment on it.", "search": "The learned potential PET-MAD-S 1.6 let the guest fall, up to six times, to any lower state that it found within 2 Å or behind a barrier under 0.3 eV. It then pulled it in up to 16 directions until it rested in a well 2 Å or more away, and relaxed up to six of those paths. r²SCAN ran up to four of the lowest. From r²SCAN's start, another learned potential then made bands to up to 32 points around the guest, and r²SCAN ran up to three of the lowest. Where r²SCAN met a lower start, both searches proposed again from there, for up to six rounds in all. r²SCAN's lowest band from the last start that moves the guest 1.8 Å or more is given, with any that ends in a well preferred.", "definitions": "The solution energy is the cell's with the guest, less the host's and that of an atom of the guest's element. Where the host relaxed to a lower state once the guest was taken out, that state is the reference (host_settled_by_eV). The barrier is the path's top over its start, and the top over the element is the sum of those two. Any settling of the glass along the path counts in its top and end. An element's reference is its crystal, relaxed in each functional: face-centred cubic Pt. A rate is (kT/h) exp(−barrier/kT), with that prefactor assumed, for a guest that is already at the start. It ignores the hop back, and so is no rate of diffusion. Neighbours lie within 0.45 Å of the sum of the two covalent radii. Charges and volumes are Bader's, and are null where the program warned of unstable basins at or beside the guest, and for Be, whose charges proved erratic. Moments are Hirshfeld's, and in a host that is otherwise no magnet a small one on the cell alone may be an artefact. atoms_near lists those within 3.6 Å of the guest, by their x, y and z from it in Å. band is at the one k-point, and gives each image's distance of the guest from its start in Å, and its energy in eV. Of the other bands, an unfinished one was usually stopped as too high, so its top is no saddle, and one to no well ends under 0.05 eV below its top. band's_warnings are the program's own codes. estimated_change_at_a_relaxed_volume_eV comes from the pressures and the bulk modulus, and isn't included in any value.", "lab_check": "This missed its check. It rests on three loose measurements of Cu's activation energy, with a mark of 25% on average. The last probably includes the energy of solution, and our mean top over the element is 58% under it. We found no value that we could use for amorphous Ta–N, Ta–Si–N, Ti–Si–N, W–N or a carbide. In 32 scored cases in metallic glasses the same barrier was on average 53% off, and too low in all. So these single hops' barriers and rates shouldn't be taken for those of long-range diffusion. No solution energy was checked.", "known_errors": "Sites differ, so in nitrides and carbides a case's mean solution energy has a standard error of about 0.24 eV (34% of its typical size), and its mean barrier one of 0.23 eV (18%). In other hosts those are 0.16 eV (26%) and 0.18 eV (16%). A missed path leaves a barrier too high, and a missed site leaves a solution energy too high and usually its barrier too low. A settling of the glass that no run exposed counts as binding, and leaves a solution energy too low. The later rounds of the search lowered the first round's top by over 0.1 eV in 161 of 791 voids. In 5% of hops the motion across the top is chiefly the host's, so the barrier of the guest's own step may differ. In 15 cases, a search twice as hard from another seed moved 90 solution energies by a mean of 0.24 eV (31% of their mean size): 22 down and 14 up by over 0.1 eV, and at worst by 2.0. It moved 88 barriers by a mean of 0.29 eV (22% of their mean size): 22 down and 24 up by over 0.1 eV, and at worst by 2.5. It moved those 15 cases' mean barriers by a mean of 0.16 eV (12% of their mean size). Going from the one k-point to the mesh moved 1309 barriers of voids and vacancies by a mean of 0.05 eV (5% of their mean size), and a 3×3×3 mesh then moved 16 voids' barriers by a mean of 0.02 eV (1% of their mean size). VASP's r²SCAN, on the same structures, differed from 23 barriers by a mean of 0.005 eV (0.5% of their mean size). The test of a top's order left 13 voids' barriers unchanged, 12 of them in metallic glasses. Three more, in trial cells of nitrides, gave no comparison, as the repeat found a lower start. No larger cell was tried.", "the_host": {"cells": "3 periodic cells with no surface, chosen from four or five for a low energy and no strong Bragg peak, though so small a cell can be partly ordered or demixed. Learned potentials quenched them from the melt (NEP89, under 1 GPa, at about 100 K/ps; PET-MAD-S 1.6 at about 800 K/ps), with springs to keep hot anions from pairing. The learned PET-MAD-S 1.6 annealed each briefly and kept whichever of 380 or more local disturbances, swaps of unlike atoms among them, lowered it, and r²SCAN relaxed it to about zero stress. Such a glass can still settle further, and a deposited film can be more porous, less pure or crystalline.", "atoms_in_a_cell": {"C": 20, "N": 50, "Ti": 50}, "in_r²SCAN_without_spin": {"density_g_cm3": 4.28, "one_cell's_rough_bulk_modulus_GPa": 150, "states_at_the_Fermi_level_per_eV_and_atom": 0.25, "mean_Bader_charges_e": {"C": -0.75, "N": -1.59, "Ti": 1.89}}}, "over_the_voids": {"solution_energy_eV": {"count": 6, "mean": {"r²SCAN": 0.41, "PBEsol": 0.17, "RPBE": 0.63}, "r²SCAN's_range": [1.06], "r²SCAN's_standard_error": 0.19, "methods'_agreement_beyond_0.05_eV": {"on_each_member's_sign": {"agree": 3, "disagree": 1, "too_close_to_tell": 2}, "on_each_pair's_order": {"agree": 13, "disagree": 1, "too_close_to_tell": 1}}}, "barrier_eV": {"count": 6, "mean": {"r²SCAN": 1.03, "PBEsol": 1.12, "RPBE": 0.97}, "r²SCAN's_range": [0.39, 1.37], "r²SCAN's_standard_error": 0.15, "methods'_agreement_beyond_0.05_eV": {"on_each_member's_sign": {"agree": 6, "disagree": 0}, "on_each_pair's_order": {"agree": 12, "disagree": 2, "too_close_to_tell": 1}}}, "top_over_the_element_eV": {"count": 6, "mean": {"r²SCAN": 1.44, "PBEsol": 1.29, "RPBE": 1.6}, "r²SCAN's_range": [1.07, 1.66], "r²SCAN's_standard_error": 0.1, "methods'_agreement_beyond_0.05_eV": {"on_each_member's_sign": {"agree": 6, "disagree": 0}, "on_each_pair's_order": {"agree": 9, "disagree": 3, "too_close_to_tell": 3}}}}, "voids": [{"cell": 1, "doubts": ["Some of these results are doubtful; see the notes after them."], "solution_energy_eV": {"PBEsol": -0.38, "RPBE": 0.22}, "barrier_eV": {"r²SCAN": 1.37, "PBEsol": 1.51, "RPBE": 1.23}, "top_over_the_element_eV": {"PBEsol": 1.13, "RPBE": 1.44}, "end_over_start_eV": {"r²SCAN": 0.92, "PBEsol": 1.14, "RPBE": 0.79}, "log10_of_the_hop's_rate_per_s": {"100 °C": {"r²SCAN": -5.6, "PBEsol": -7.5, "RPBE": -3.7, "spread": 3.8}, "400 °C": {"r²SCAN": 2.9, "PBEsol": 1.8, "RPBE": 4.0, "spread": 2.2}}, "host_settled_by_eV": {"r²SCAN": 0.75}, "in_r²SCAN": {"start's_distance_from_the_void_Å": 0.7, "at_the_start": {"neighbours": {"C": {"count": 2, "shortest_Å": 2.04, "mean_Å": 2.05}, "N": {"count": 2, "shortest_Å": 2.13, "mean_Å": 2.17}, "Ti": {"count": 5, "shortest_Å": 2.76, "mean_Å": 2.96}}, "charge_e": 0.14, "volume_Å³": 20.1, "moment_μB": 0.0, "atoms_near": "C -1.21 0.91 -1.38; C -0.42 1.86 0.77; N 1.80 -0.78 0.83; N -0.31 -2.10 -0.63; Ti -1.46 -1.09 -2.07; C -0.48 0.88 -2.61; Ti 1.87 0.83 1.94; Ti -1.72 -2.25 0.67; N 0.39 2.35 1.67; C -1.92 2.08 -1.00; Ti 1.65 -2.50 -0.45; C -1.61 2.58 0.26; Ti 3.23 -0.02 -0.60; N -2.41 0.60 2.39; N 2.63 1.09 -2.01; N -3.06 -1.55 -0.80; Ti 1.44 0.01 -3.22"}, "host_atoms_displaced_over_1_Å_at_the_start": {"Ti": 2}, "rise_in_the_cell's_pressure_on_insertion_GPa": 0.21, "estimated_change_at_a_relaxed_volume_eV": {"solution_energy": 0.0, "barrier": -0.01}, "at_the_top": {"neighbours": {"C": {"count": 1, "shortest_Å": 2.02, "mean_Å": 2.02}, "N": {"count": 1, "shortest_Å": 2.22, "mean_Å": 2.22}, "Ti": {"count": 4, "shortest_Å": 2.5, "mean_Å": 2.71}}, "charge_e": -0.42, "volume_Å³": 21.7, "moment_μB": 0.0, "atoms_near": "C 0.18 2.01 -0.10; N -2.12 -0.60 0.27; Ti 0.37 -1.18 2.17; Ti -0.74 -2.48 -0.66; C -0.15 0.69 -2.60; N 1.41 2.37 0.30; C -2.77 0.34 -0.25; Ti 2.68 0.63 0.58; Ti 0.29 1.99 2.05; C -0.68 2.59 -1.12; N 1.59 0.51 2.55; N 2.87 -0.96 -0.56; C -0.76 1.92 -2.31; N 0.66 -2.34 -1.95; N -0.30 -2.85 1.31; Ti -2.18 2.65 0.55; N -2.06 -1.76 -2.19; Ti -0.37 -1.22 -3.32"}, "moving_most_across_the_top": "the guest", "at_the_end": {"neighbours": {"C": {"count": 2, "shortest_Å": 1.96, "mean_Å": 2.22}, "N": {"count": 1, "shortest_Å": 2.01, "mean_Å": 2.01}, "Ti": {"count": 4, "shortest_Å": 2.52, "mean_Å": 2.74}}, "charge_e": -0.39, "volume_Å³": 22.4, "moment_μB": 0.0}, "jump_Å": 2.29, "neighbours_left_behind": 7, "other_atoms_that_moved_over_1_Å": ["N 1.6", "C 1.1"], "band": [[0.0, 0.0], [0.0, 0.1], [0.1, 0.01], [0.1, 0.03], [0.1, 0.43], [0.4, 0.54], [1.0, 0.82], [1.7, 1.39], [2.3, 0.95]], "band's_warnings": ["neb_end_point"], "other_bands'_tops_eV": ["1.73", "1.60 (unfinished)", "1.68 (unfinished)", "2.02 (unfinished)", "2.36 (unfinished)"], "moved_with_spin": false, "rise_in_the_cell's_pressure_from_start_to_top_GPa": 0.68}, "notes_on_the_results": {"doubts": ["The host settled by 0.8 eV around this guest, so its cell is no longer quite the one that other guests met."]}}, {"cell": 1, "solution_energy_eV": {"r²SCAN": 0.26, "PBEsol": -0.04, "RPBE": 0.43}, "barrier_eV": {"r²SCAN": 1.33, "PBEsol": 1.57, "RPBE": 1.19}, "top_over_the_element_eV": {"r²SCAN": 1.59, "PBEsol": 1.53, "RPBE": 1.61}, "end_over_start_eV": {"r²SCAN": 0.25, "PBEsol": 0.37, "RPBE": 0.31}, "log10_of_the_hop's_rate_per_s": {"100 °C": {"r²SCAN": -5.1, "PBEsol": -8.4, "RPBE": -3.1, "spread": 5.3}, "400 °C": {"r²SCAN": 3.2, "PBEsol": 1.4, "RPBE": 4.3, "spread": 2.9}}, "host_settled_by_eV": {"r²SCAN": 0.27}, "in_r²SCAN": {"start's_distance_from_the_void_Å": 0.7, "at_the_start": {"neighbours": {"C": {"count": 1, "shortest_Å": 2.45, "mean_Å": 2.45}, "N": {"count": 3, "shortest_Å": 1.98, "mean_Å": 2.15}, "Ti": {"count": 6, "shortest_Å": 2.65, "mean_Å": 2.78}}, "charge_e": -0.05, "volume_Å³": 18.7, "moment_μB": 0.0}, "host_atoms_displaced_over_1_Å_at_the_start": {"N": 1}, "rise_in_the_cell's_pressure_on_insertion_GPa": 1.13, "estimated_change_at_a_relaxed_volume_eV": {"solution_energy": -0.04, "barrier": -0.12}, "at_the_top": {"neighbours": {"C": {"count": 3, "shortest_Å": 2.0, "mean_Å": 2.26}, "N": {"count": 1, "shortest_Å": 2.05, "mean_Å": 2.05}, "Ti": {"count": 5, "shortest_Å": 2.45, "mean_Å": 2.79}}, "charge_e": -0.33, "volume_Å³": 20.5, "moment_μB": 0.0, "atoms_near": "C 1.86 0.37 0.63; N -1.15 0.33 -1.66; C 2.22 -0.05 -0.55; Ti -2.35 0.36 0.59; C 0.00 -1.61 1.90; Ti -0.06 1.58 2.20; N -0.11 -2.71 -0.51; Ti 0.60 0.31 -2.69; Ti -1.52 -1.56 -1.86; C 2.27 -0.75 -1.69; C 2.17 1.04 1.77; Ti -1.56 -2.56 0.94; N -2.76 -1.64 -0.23; N 1.06 -1.70 2.53; N -1.93 0.86 2.56; N 0.22 -1.71 -3.13"}, "moving_most_across_the_top": "the guest", "at_the_end": {"neighbours": {"C": {"count": 3, "shortest_Å": 2.1, "mean_Å": 2.15}, "N": {"count": 1, "shortest_Å": 2.11, "mean_Å": 2.11}, "Ti": {"count": 7, "shortest_Å": 2.67, "mean_Å": 2.94}}, "charge_e": -0.03, "volume_Å³": 18.3, "moment_μB": 0.0}, "jump_Å": 3.57, "neighbours_left_behind": 8, "other_atoms_that_moved_over_1_Å": [], "band": [[0.0, 0.0], [0.5, 0.38], [1.1, 0.74], [1.4, 0.86], [1.8, 0.99], [2.3, 1.13], [2.8, 1.3], [3.1, 1.13], [3.4, 0.74], [3.5, 0.48], [3.6, 0.35]], "other_bands'_tops_eV": ["1.40", "1.40", "1.49", "1.54", "1.55 (unfinished)"], "moved_with_spin": false, "rise_in_the_cell's_pressure_from_start_to_top_GPa": 1.22}}, {"cell": 2, "doubts": ["Some of these results are doubtful; see the notes after them."], "solution_energy_eV": {"r²SCAN": 0.07, "PBEsol": 0.03, "RPBE": 0.28}, "barrier_eV": {"r²SCAN": 1.0, "PBEsol": 1.12, "RPBE": 1.06}, "top_over_the_element_eV": {"r²SCAN": 1.07, "PBEsol": 1.15, "RPBE": 1.34}, "end_over_start_eV": {"r²SCAN": 0.97, "PBEsol": 0.9, "RPBE": 0.92}, "log10_of_the_hop's_rate_per_s": {"100 °C": {"r²SCAN": -0.6, "PBEsol": -2.2, "RPBE": -1.5, "spread": 1.6}, "400 °C": {"r²SCAN": 5.7, "PBEsol": 4.8, "RPBE": 5.2, "spread": 0.9}}, "in_r²SCAN": {"start's_distance_from_the_void_Å": 0.6, "at_the_start": {"neighbours": {"N": {"count": 2, "shortest_Å": 2.04, "mean_Å": 2.08}, "Ti": {"count": 8, "shortest_Å": 2.43, "mean_Å": 2.97}}, "charge_e": -0.34, "volume_Å³": 21.9, "moment_μB": 0.0, "atoms_near": "N -1.68 -0.57 1.00; N 1.46 -0.06 -1.56; Ti 1.16 -2.01 -0.72; Ti -0.05 -0.07 -2.82; C -2.84 0.06 0.53; Ti -0.57 -1.82 2.19; N -0.31 2.27 1.96; Ti -2.49 1.43 -1.06; Ti -1.74 0.91 2.35; N 1.93 2.38 -0.25; Ti 3.03 0.46 -0.31; N -1.06 2.83 -0.75; N 0.91 -2.79 1.19; Ti 1.35 1.30 2.55; N -1.78 0.59 -2.62; Ti 2.19 -1.38 1.98; N 2.91 0.44 1.68; Ti 0.28 3.40 0.51; C 3.09 -1.62 -0.22; C 0.93 -0.67 3.40; C -0.22 0.14 3.58"}, "host_atoms_displaced_over_1_Å_at_the_start": {}, "rise_in_the_cell's_pressure_on_insertion_GPa": 1.43, "estimated_change_at_a_relaxed_volume_eV": {"solution_energy": -0.06, "barrier": 0.0}, "at_the_top": {"neighbours": {"C": {"count": 1, "shortest_Å": 2.55, "mean_Å": 2.55}, "N": {"count": 2, "shortest_Å": 2.1, "mean_Å": 2.28}, "Ti": {"count": 7, "shortest_Å": 2.31, "mean_Å": 2.95}}, "charge_e": -0.61, "volume_Å³": 23.4, "moment_μB": 0.0, "atoms_near": "N -0.82 0.42 1.89; Ti 2.11 -0.92 -0.13; N -1.95 -0.96 -1.13; Ti 1.02 0.91 -2.13; C -1.85 1.18 1.31; N -0.69 1.85 -1.99; Ti -1.42 2.51 -0.35; Ti 0.38 -0.78 2.89; N -0.95 -2.17 1.90; N 1.37 -2.61 -0.73; N 0.18 -0.77 -3.00; N 1.91 -1.69 1.89; Ti -2.14 -2.36 0.09; N 2.86 0.62 -1.42; Ti -1.71 0.14 -2.81; Ti -3.35 0.23 -0.36; Ti 0.72 -3.17 1.13"}, "moving_most_across_the_top": "the guest", "at_the_end": {"neighbours": {"C": {"count": 1, "shortest_Å": 2.44, "mean_Å": 2.44}, "N": {"count": 2, "shortest_Å": 2.06, "mean_Å": 2.12}, "Ti": {"count": 9, "shortest_Å": 2.45, "mean_Å": 2.98}}, "charge_e": -0.48, "volume_Å³": 21.5, "moment_μB": 0.0}, "jump_Å": 2.01, "neighbours_left_behind": 5, "other_atoms_that_moved_over_1_Å": [], "band": [[0.0, 0.0], [0.2, 0.29], [0.2, 0.3], [0.1, 0.27], [0.6, 0.62], [1.1, 0.88], [1.6, 1.02], [2.0, 0.96]], "other_bands'_tops_eV": ["1.02", "1.07", "1.87 (unfinished)", "2.55 (unfinished)"], "moved_with_spin": false, "rise_in_the_cell's_pressure_from_start_to_top_GPa": -0.06}, "notes_on_the_results": {"doubts": ["The end lies under 0.05 eV below the top, on the band or in the single points, so the guest may fall straight back."]}}, {"cell": 2, "solution_energy_eV": {"r²SCAN": 1.06, "PBEsol": 0.85, "RPBE": 1.29}, "barrier_eV": {"r²SCAN": 0.39, "PBEsol": 0.42, "RPBE": 0.35}, "top_over_the_element_eV": {"r²SCAN": 1.45, "PBEsol": 1.27, "RPBE": 1.63}, "end_over_start_eV": {"r²SCAN": 0.27, "PBEsol": 0.11, "RPBE": 0.28}, "log10_of_the_hop's_rate_per_s": {"100 °C": {"r²SCAN": 7.6, "PBEsol": 7.2, "RPBE": 8.2, "spread": 1.0}, "400 °C": {"r²SCAN": 10.2, "PBEsol": 10.0, "RPBE": 10.5, "spread": 0.5}}, "in_r²SCAN": {"start's_distance_from_the_void_Å": 3.7, "at_the_start": {"neighbours": {"N": {"count": 3, "shortest_Å": 2.02, "mean_Å": 2.14}, "Ti": {"count": 5, "shortest_Å": 2.58, "mean_Å": 2.86}}, "charge_e": 0.01, "volume_Å³": 19.4, "moment_μB": 0.0}, "host_atoms_displaced_over_1_Å_at_the_start": {}, "rise_in_the_cell's_pressure_on_insertion_GPa": 1.01, "estimated_change_at_a_relaxed_volume_eV": {"solution_energy": -0.03, "barrier": -0.01}, "at_the_top": {"neighbours": {"C": {"count": 2, "shortest_Å": 2.14, "mean_Å": 2.14}, "N": {"count": 1, "shortest_Å": 2.04, "mean_Å": 2.04}, "Ti": {"count": 4, "shortest_Å": 2.6, "mean_Å": 2.84}}, "charge_e": 0.02, "volume_Å³": 20.1, "moment_μB": 0.0, "cell's_moment_μB": 0.4, "atoms_near": "N 1.90 -0.30 0.68; C -1.53 -0.59 -1.37; C -1.39 0.91 -1.36; Ti 2.20 0.69 -1.20; N -0.65 -1.16 -2.28; N -1.47 1.38 1.81; Ti 1.11 -1.45 2.08; Ti -1.60 -0.50 2.22; N 1.30 2.51 -0.56; N -0.90 -2.42 1.40; N -2.63 -1.31 -0.92; C -2.02 2.13 -0.97; Ti -0.15 2.56 -1.91; N 0.78 1.20 -3.04; N -0.04 -0.51 3.35; N 2.48 -1.00 -2.19; C -1.21 2.61 2.02"}, "moving_most_across_the_top": "the guest", "at_the_end": {"neighbours": {"N": {"count": 3, "shortest_Å": 2.05, "mean_Å": 2.21}, "Ti": {"count": 6, "shortest_Å": 2.52, "mean_Å": 2.91}}, "charge_e": -0.06, "volume_Å³": 21.8, "moment_μB": 0.0}, "jump_Å": 2.02, "neighbours_left_behind": 4, "other_atoms_that_moved_over_1_Å": [], "band": [[0.0, 0.0], [0.4, 0.15], [1.0, 0.4], [1.4, 0.31], [1.9, 0.08], [1.9, 0.13], [2.0, 0.27]], "band's_warnings": ["neb_end_point"], "other_bands'_tops_eV": ["0.40", "0.68 (unfinished)", "0.69 (unfinished)", "1.12 (unfinished)", "1.18 (unfinished)"], "moved_with_spin": false, "rise_in_the_cell's_pressure_from_start_to_top_GPa": 0.15}}, {"cell": 3, "solution_energy_eV": {"r²SCAN": 0.37, "PBEsol": 0.05, "RPBE": 0.65}, "barrier_eV": {"r²SCAN": 1.24, "PBEsol": 1.3, "RPBE": 1.28}, "top_over_the_element_eV": {"r²SCAN": 1.61, "PBEsol": 1.35, "RPBE": 1.93}, "end_over_start_eV": {"r²SCAN": 0.67, "PBEsol": 0.78, "RPBE": 0.87}, "log10_of_the_hop's_rate_per_s": {"100 °C": {"r²SCAN": -3.8, "PBEsol": -4.6, "RPBE": -4.3, "spread": 0.8}, "400 °C": {"r²SCAN": 3.9, "PBEsol": 3.4, "RPBE": 3.6, "spread": 0.5}}, "host_settled_by_eV": {"r²SCAN": 0.08}, "in_r²SCAN": {"start's_distance_from_the_void_Å": 0.9, "at_the_start": {"neighbours": {"C": {"count": 1, "shortest_Å": 2.14, "mean_Å": 2.14}, "N": {"count": 1, "shortest_Å": 2.32, "mean_Å": 2.32}, "Ti": {"count": 8, "shortest_Å": 2.5, "mean_Å": 2.97}}, "charge_e": -1.06, "volume_Å³": 25.5, "moment_μB": 0.0, "atoms_near": "C 2.02 -0.40 -0.58; N -1.28 -1.82 -0.66; Ti -0.16 2.49 -0.22; Ti 0.40 -1.96 -1.83; Ti 2.29 0.72 1.27; N 2.14 -0.76 -1.90; Ti -0.45 1.26 -2.75; Ti -1.86 0.60 2.36; N -1.82 -1.45 2.07; Ti -2.96 -0.98 -0.03; N -1.68 2.39 -1.50; Ti 2.23 -2.24 0.96; N -1.36 2.62 1.50; Ti 0.13 -1.43 2.99; N 1.91 -0.63 2.67; Ti -1.08 -3.13 0.86; N 1.52 -3.01 -0.71; N -3.34 0.64 1.03"}, "host_atoms_displaced_over_1_Å_at_the_start": {"N": 2, "Ti": 1}, "rise_in_the_cell's_pressure_on_insertion_GPa": -0.44, "estimated_change_at_a_relaxed_volume_eV": {"solution_energy": 0.02, "barrier": 0.0}, "at_the_top": {"neighbours": {"Ti": {"count": 6, "shortest_Å": 2.47, "mean_Å": 2.82}}, "charge_e": -1.11, "volume_Å³": 29.1, "moment_μB": 0.0, "atoms_near": "Ti 1.84 0.51 -1.57; Ti 0.80 -2.29 -0.95; N -1.17 2.21 -0.89; Ti 0.35 2.75 0.24; Ti -2.33 -1.60 0.52; N -0.67 2.06 2.03; N -0.83 -2.85 -0.02; Ti -2.37 1.77 0.54; C 2.90 -0.88 -0.07; N -2.61 0.05 1.58; Ti -1.18 0.05 2.94; N 2.71 -1.32 -1.37; N 1.71 2.49 -1.59; N -1.11 -2.01 2.63; Ti 3.05 0.22 1.68"}, "moving_most_across_the_top": "the guest", "at_the_end": {"neighbours": {"N": {"count": 1, "shortest_Å": 2.13, "mean_Å": 2.13}, "Ti": {"count": 7, "shortest_Å": 2.42, "mean_Å": 2.91}}, "charge_e": -0.96, "volume_Å³": 27.1, "moment_μB": 0.0}, "jump_Å": 2.16, "neighbours_left_behind": 6, "other_atoms_that_moved_over_1_Å": ["Ti 1.7", "N 1.2"], "band": [[0.0, 0.0], [0.1, 0.23], [0.1, 0.33], [0.1, 0.97], [0.1, 0.99], [0.1, 0.89], [0.4, 1.12], [1.0, 1.31], [1.6, 0.97], [2.2, 0.75]], "other_bands'_tops_eV": ["1.81 (unfinished)", "2.10 (unfinished)", "2.79 (unfinished)"], "moved_with_spin": false, "rise_in_the_cell's_pressure_from_start_to_top_GPa": -0.01}}, {"cell": 3, "solution_energy_eV": {"r²SCAN": 0.82, "PBEsol": 0.53, "RPBE": 0.93}, "barrier_eV": {"r²SCAN": 0.84, "PBEsol": 0.77, "RPBE": 0.7}, "top_over_the_element_eV": {"r²SCAN": 1.66, "PBEsol": 1.3, "RPBE": 1.63}, "end_over_start_eV": {"r²SCAN": 0.65, "PBEsol": 0.55, "RPBE": 0.55}, "log10_of_the_hop's_rate_per_s": {"100 °C": {"r²SCAN": 1.6, "PBEsol": 2.5, "RPBE": 3.4, "spread": 1.8}, "400 °C": {"r²SCAN": 6.9, "PBEsol": 7.4, "RPBE": 7.9, "spread": 1.0}}, "in_r²SCAN": {"start's_distance_from_the_void_Å": 0.4, "at_the_start": {"neighbours": {"N": {"count": 3, "shortest_Å": 2.01, "mean_Å": 2.17}, "Ti": {"count": 8, "shortest_Å": 2.67, "mean_Å": 2.86}}, "charge_e": -0.28, "volume_Å³": 18.8, "moment_μB": 0.0, "atoms_near": "N -1.42 -1.42 -0.11; N 1.44 1.52 -0.19; N 0.42 0.07 -2.37; Ti 2.28 0.06 -1.39; Ti -1.28 -0.92 -2.20; Ti 2.22 0.49 1.59; Ti -2.37 1.40 0.42; Ti -0.55 0.00 2.73; Ti 0.19 2.59 1.03; C -2.28 -1.35 0.94; N 2.60 -1.09 0.26; N -2.31 -0.26 1.78; N -1.13 2.70 -0.77; Ti 0.24 2.30 -2.02; N 0.73 1.46 2.65; N 1.27 -1.05 2.81; Ti 1.63 -2.47 1.45; N 0.94 -3.33 -0.36; C -3.16 0.48 -1.47; Ti -1.02 -3.38 0.39"}, "host_atoms_displaced_over_1_Å_at_the_start": {}, "rise_in_the_cell's_pressure_on_insertion_GPa": 1.08, "estimated_change_at_a_relaxed_volume_eV": {"solution_energy": -0.03, "barrier": 0.0}, "at_the_top": {"neighbours": {"N": {"count": 2, "shortest_Å": 2.04, "mean_Å": 2.06}, "Ti": {"count": 6, "shortest_Å": 2.49, "mean_Å": 2.87}}, "charge_e": -0.23, "volume_Å³": 20.8, "moment_μB": 0.0}, "moving_most_across_the_top": "Ti, 2.5 Å from the guest", "at_the_end": {"neighbours": {"C": {"count": 1, "shortest_Å": 2.03, "mean_Å": 2.03}, "N": {"count": 1, "shortest_Å": 2.16, "mean_Å": 2.16}, "Ti": {"count": 6, "shortest_Å": 2.51, "mean_Å": 2.86}}, "charge_e": -0.31, "volume_Å³": 20.9, "moment_μB": 0.0}, "jump_Å": 2.05, "neighbours_left_behind": 6, "other_atoms_that_moved_over_1_Å": ["Ti 1.8", "Ti 1.0"], "band": [[0.0, 0.0], [0.0, 0.4], [0.9, 0.43], [1.1, 0.25], [1.1, 0.8], [1.5, 0.39], [2.0, 0.64]], "band's_warnings": ["neb_end_point"], "other_bands'_tops_eV": ["1.99 (unfinished)", "2.49 (unfinished)", "2.53 (unfinished)", "2.56 (unfinished)"], "moved_with_spin": false, "rise_in_the_cell's_pressure_from_start_to_top_GPa": -0.01}}], "run_times": ["a search for paths on the learned potential PET-MAD-S 1.6 (121 atoms): 4,518 s on 16 vCPUs (AMD EPYC).", "r²SCAN relaxations and elastic bands in our DFT code, for a guest in a void, 14 runs (121 atoms): 749 to 2,451 s each on 16 vCPUs (AMD EPYC, AMD EPYC 9755, Intel Xeon, Intel Xeon 6975P-C).", "searches for saddles and their ends with a learned potential, and not DFT, 6 runs (121 atoms): 54 to 129 s each on one shared H100.", "searches for lower electronic states, and single points in r²SCAN, PBEsol and RPBE, in our DFT code, 6 runs (120 to 121 atoms): 542 to 7,414 s each on 16 vCPUs (AMD EPYC, AMD EPYC 9755, Intel Xeon).", "a search for paths on the learned potential PET-MAD-S 1.6, 2 runs (121 atoms): 1,830 to 2,128 s each on 4 vCPUs (AMD EPYC).", "searches for lower electronic states, and single points in r²SCAN, PBEsol and RPBE, in our DFT code, 3 runs (120 to 121 atoms): 33 to 106 s each on one H100.", "r²SCAN relaxation of an element's crystal in our DFT code (1 atoms): 10 s on 8 vCPUs (AMD EPYC).", "PBEsol relaxation of an element's crystal in our DFT code (1 atoms): 7 s on 8 vCPUs (AMD EPYC).", "RPBE relaxation of an element's crystal in our DFT code (1 atoms): 7 s on 8 vCPUs (AMD EPYC).", "searches for lower electronic states, and single points in r²SCAN, PBEsol and RPBE, in our DFT code, 3 runs (120 atoms): 32 to 36 s each on one H200."]}